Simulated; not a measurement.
{"formula": "C9H16N3O5P", "space_group": "P-1", "property": "spin–orbit splittings at the band edges", "method": {"name": "r²SCAN with spin–orbit coupling", "program": "dft", "known_error": "In our tests on 11 semiconductors with no atom heavier than tellurium, r²SCAN's split-off energies were typically 5% under the measured ones (in Carrier and Wei, arXiv:cond-mat/0403409), while its gaps are usually too narrow, and its spin splittings have had only one test against measurement (Sakano et al., arXiv:1205.3005)."}, "notes": ["The bands, and so the gap, were made self-consistent with spin–orbit coupling, with no atom moved.", "The crystal has an inversion, which with time reversal keeps every level twofold, so no band's spins are split.", "Coordinates of k are in the reciprocal axes of the conventional cell.", "The remaining notes are on the crystal's structure and ground state.", "In a crystal of molecules, the gap in r²SCAN+rVV10 was typically 35 to 45% narrower than by G₀W₀ in our tests."], "structure": {"cell": {"a": 7.678, "b": 8.773, "c": 9.832, "alpha": 115.37, "beta": 94.52, "gamma": 97.64}, "sites": [["C", "2i", 0.0637, 0.295, 0.4903], ["C", "2i", 0.1887, 0.9997, 0.0496], ["C", "2i", 0.2064, 0.242, 0.5671], ["C", "2i", 0.2147, 0.8416, 0.9435], ["C", "2i", 0.2664, 0.0805, 0.4607], ["C", "2i", 0.3133, 0.8362, 0.829], ["C", "2i", 0.3424, 0.141, 0.9334], ["C", "2i", 0.357, 0.6745, 0.7125], ["C", "2i", 0.3766, 0.9891, 0.8232], ["H", "2i", 0.0411, 0.3753, 0.8807], ["H", "2i", 0.0509, 0.8099, 0.5601], ["H", "2i", 0.0172, 0.4066, 0.5711], ["H", "2i", 0.1145, 0.0077, 0.1412], ["H", "2i", 0.1119, 0.3228, 0.3999], ["H", "2i", 0.1609, 0.2269, 0.664], ["H", "2i", 0.1546, 0.9732, 0.4115], ["H", "2i", 0.1579, 0.727, 0.9517], ["H", "2i", 0.2134, 0.335, 0.1521], ["H", "2i", 0.2984, 0.536, 0.8431], ["H", "2i", 0.3188, 0.0975, 0.3671], ["H", "2i", 0.3695, 0.0464, 0.5194], ["H", "2i", 0.391, 0.2622, 0.9324], ["H", "2i", 0.4239, 0.4054, 0.5517], ["H", "2i", 0.4538, 0.9917, 0.7367], ["H", "2i", 0.4727, 0.34, 0.6909], ["P", "2i", 0.2308, 0.588, 0.1496], ["O", "2i", 0.0761, 0.6947, 0.1846], ["O", "2i", 0.191, 0.4558, 0.2179], ["O", "2i", 0.2224, 0.4883, 0.9777], ["O", "2i", 0.4017, 0.7129, 0.2313], ["O", "2i", 0.4121, 0.6672, 0.596], ["N", "2i", 0.2509, 0.1469, 0.0453], ["N", "2i", 0.335, 0.5386, 0.7441], ["N", "2i", 0.3695, 0.3819, 0.6353]], "relaxed_in": "r²SCAN+rVV10", "starting_structure": "a measured one from the Crystallography Open Database"}, "values": {"r²SCAN_gap_without_the_coupling_eV": 3.42, "r²SCAN_gap_with_the_coupling_eV": 3.42, "valence_top_at": "near k = (0.29, 0.17, −0.54)", "conduction_bottom_at": "near k = (−0.5, 0.17, 0.42)", "valence_spin_splitting_meV": 0, "valence_spin_splitting_coefficient_α_eV_Å": 0, "conduction_spin_splitting_meV": 0, "conduction_spin_splitting_coefficient_α_eV_Å": 0}, "ground_state": {"method": "r²SCAN+rVV10", "program": "dft", "energy_above_hull_meV_per_atom": 174, "magnetic_order": "none"}, "notes_on_the_results": {"notes": ["Without the coupling, neither edge is a threefold level that lies clear of the other bands, so no split-off energy is given.", "The remaining notes are on the crystal's structure and ground state.", "Its volume ends 7% smaller than in the measured structure from which it began. The calculation leaves out thermal and zero-point expansion."]}, "run_times": {"this_property": ["r²SCAN single point, 2 runs (68 atoms): 10 s (18 k-points) and 33 s (80 k-points) on 16 vCPUs.", "r²SCAN single point with band energies, 3 runs (68 atoms, 18 k-points): from 17 s (bands at 38 k-points) to 42 s (bands at 15 k-points) on 16 vCPUs (Intel Xeon), summing to 88 s.", "r²SCAN+SOC single point with band energies (68 atoms, 18 k-points, with a search for the band edges over many further k-points): 27 s on 16 vCPUs (Intel Xeon).", "Together these used 42 vCPU-minutes."]}}